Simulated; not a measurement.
{"formula": "BaAg2MgV2O8", "space_group": "P-3", "property": "phonon spectrum", "method": {"name": "harmonic phonons by finite displacements in r²SCAN", "program": "Our DFT code for the forces and phonopy 4.13 for the interpolation, with our own scripts for the force constants and sums", "known_error": "In our tests of r²SCAN, 11 of 136 crystals with a measured structure had an imaginary mode, and in 7 crystals whose lowest mode was at 20i to 73i cm⁻¹, VASP's lay within 9 cm⁻¹ of it."}, "notes": ["The force constants are from frozen waves at 4 distinct wavevectors, on a superlattice that is at least 11 Å across.", "The LO–TO splitting is from Born charges and ε∞ found by perturbation theory in our DFT code with r²SCAN.", "The optical frequencies at Γ are without the shift of the longitudinal modes.", "The zone's boundary is listed only where a wave doubles the cell.", "The dispersion's lines are in the reciprocal axes of the conventional cell, and run from Γ up to the wave that doubles the primitive cell. A point with * is interpolated, which is least sure for the lowest branches, and can make a real mode imaginary. At ζ = 0 the longitudinal modes have their shift for that direction.", "A negative frequency is an imaginary one.", "The remaining notes are on the crystal's structure and ground state.", "r²SCAN puts Cu's and Ag's filled d levels too high, so such a compound's gap is typically 0.8 to 1.5 eV too narrow, and can close."], "caution": "Some of these results are doubtful; see the notes after them.", "structure": {"cell": {"a": 5.509, "c": 7.215}, "sites": [["Ag", "2d", "1/3", "2/3", 0.3175], ["Ba", "1a", 0, 0, 0], ["Mg", "1b", 0, 0, 0.5], ["V", "2d", "1/3", "2/3", 0.7489], ["O", "2d", "1/3", "2/3", 0.9815], ["O", "6g", 0.0897, 0.3331, 0.6757]], "relaxed_in": "r²SCAN", "starting_structure": "a calculated one from the Materials Cloud three-dimensional crystals database, as copied in the data set Massive Atomic Diversity"}, "values": {"has_imaginary_modes": null, "highest_frequency_cm-1": 930, "optical_frequencies_at_gamma_cm-1": [51, 51, 66, 68, 68, 85, 100, 100, 132, 136, 136, 155, 155, 168, 168, 181, 268, 270, 283, 283, 323, 349, 349, 357, 357, 368, 397, 397, 398, 409, 409, 762, 762, 782, 782, 822, 854, 875, 878], "highest_longitudinal_frequency_at_gamma_cm-1": 930, "frequencies_at_zone_boundary_cm-1": {"A": [-8, -8, 52, 52, 74, 75, 77, 77, 100, 100, 106, 126, 135, 135, 145, 145, 176, 176, 199, 262, 265, 290, 290, 324, 348, 348, 351, 351, 359, 390, 390, 417, 417, 441, 760, 760, 784, 784, 847, 852, 884, 929], "L": [39, 56, 68, 70, 72, 77, 80, 91, 92, 102, 114, 134, 139, 154, 158, 167, 177, 210, 214, 248, 275, 283, 303, 321, 324, 328, 341, 352, 362, 384, 386, 404, 417, 422, 767, 792, 810, 814, 825, 860, 887, 891], "M": [42, 48, 62, 63, 73, 76, 80, 83, 84, 97, 108, 142, 146, 161, 165, 170, 180, 201, 220, 251, 272, 288, 294, 321, 321, 327, 343, 345, 373, 378, 387, 410, 420, 435, 770, 793, 806, 813, 837, 867, 869, 885]}, "dispersion_cm-1": {"(ζ, 0, 0)": {"ζ = 0": [0, 0, 0, 51, 66, 68, 68, 69, 85, 100, 102, 132, 136, 136, 155, 168, 169, 169, 181, 268, 270, 283, 306, 323, 349, 357, 357, 368, 369, 397, 397, 398, 409, 426, 762, 762, 782, 822, 854, 875, 878, 879], "ζ = 1/4*": [35, 37, 59, 64, 67, 72, 80, 81, 85, 96, 110, 129, 143, 144, 158, 167, 173, 179, 191, 268, 271, 289, 308, 313, 327, 345, 355, 361, 372, 381, 391, 404, 418, 429, 766, 780, 788, 825, 841, 871, 872, 885], "ζ = 1/2": [42, 48, 62, 63, 73, 76, 80, 83, 84, 97, 108, 142, 146, 161, 165, 170, 180, 201, 220, 251, 272, 288, 294, 321, 321, 327, 343, 345, 373, 378, 387, 410, 420, 435, 770, 793, 806, 813, 837, 867, 869, 885]}, "(ζ, ζ, 0)": {"ζ = 0": [0, 0, 0, 51, 66, 68, 68, 69, 85, 100, 102, 132, 136, 136, 155, 168, 169, 169, 181, 268, 270, 283, 306, 323, 349, 357, 357, 368, 369, 397, 397, 398, 409, 426, 762, 762, 782, 822, 854, 875, 878, 879], "ζ = 1/3*": [33, 51, 51, 63, 63, 77, 81, 81, 81, 101, 135, 135, 156, 156, 174, 182, 182, 202, 212, 255, 255, 292, 302, 302, 328, 328, 344, 359, 364, 364, 399, 417, 419, 419, 789, 789, 810, 820, 820, 868, 868, 882], "ζ = 1/2": [42, 48, 62, 63, 73, 76, 80, 83, 84, 97, 108, 142, 146, 161, 165, 170, 180, 201, 220, 251, 272, 288, 294, 321, 321, 327, 343, 345, 373, 378, 387, 410, 420, 435, 770, 793, 806, 813, 837, 867, 869, 885]}, "(0, 0, ζ)": {"ζ = 0": [0, 0, 0, 51, 51, 66, 68, 68, 87, 100, 100, 136, 136, 155, 155, 166, 169, 169, 181, 270, 270, 283, 283, 323, 349, 349, 357, 357, 368, 397, 397, 409, 409, 441, 762, 762, 782, 782, 846, 854, 878, 930], "ζ = 1/4*": [20, 20, 43, 43, 52, 71, 75, 75, 90, 100, 100, 135, 135, 150, 151, 151, 172, 172, 191, 266, 268, 286, 286, 323, 348, 348, 354, 354, 364, 393, 393, 414, 414, 441, 761, 761, 783, 783, 846, 853, 881, 930], "ζ = 1/2": [-8, -8, 52, 52, 74, 75, 77, 77, 100, 100, 106, 126, 135, 135, 145, 145, 176, 176, 199, 262, 265, 290, 290, 324, 348, 348, 351, 351, 359, 390, 390, 417, 417, 441, 760, 760, 784, 784, 847, 852, 884, 929]}}, "density_of_states": {"bin_width_cm-1": 50, "percent_of_modes": [4, 19, 10, 11, 2, 8, 10, 10, 7, 0, 0, 0, 0, 0, 0, 6, 6, 6, 1], "percent_imaginary": "<0.1"}, "mean_frequency_cm-1": null, "zero_point_energy_meV_per_atom": null, "vibrational_entropy_J_per_K_mol_atoms": null, "isochoric_heat_capacity_J_per_K_mol_atoms": null}, "ground_state": {"method": "r²SCAN", "program": "our DFT code", "energy_above_hull_meV_per_atom": 0, "magnetic_order": "none"}, "notes_on_the_results": {"notes": ["It isn't settled whether any mode is imaginary. The lowest calculated mode is 8i cm⁻¹ at A. That mode's stiffness is within the calculation's noise of zero. It has 52% of its kinetic energy on Ba, 28% on O and 17% on Ag, and moves the atoms mostly perpendicular to c. Ba moves furthest.", "The sums over the modes don't count as values, since they need every mode to be real, which is in doubt. With every imaginary mode taken as a real one of the same size, the sums over the zone give a mean frequency of 333 cm⁻¹, a zero-point energy of 61.8 meV per atom, and at 298 K an entropy of 25.5 and a heat capacity of 19.5 J/(K·mol of atoms). The lowest gap in the spectrum runs from 220 to 248 cm⁻¹."]}, "run_times": {"this_property": ["Our DFT code, r²SCAN single point, 17 runs (14 atoms, 96 k-points): 12 to 35 s each on 4 vCPUs (AMD EPYC), summing to 8.8 min.", "Our DFT code, r²SCAN single point, 52 runs (28 atoms, 48 k-points): 14 to 27 s each on 16 vCPUs (AMD EPYC), summing to 16 min.", "Our DFT code, r²SCAN DFPT permittivity and Born charges with their ground state (14 atoms, 4×4×4 k-mesh, further k-points of its own for the field's response): 9 s on 16 vCPUs (AMD EPYC).", "phonopy, phonon spectrum and thermal properties from given force constants (14 atoms): 20 s on 4 vCPUs (Intel Xeon).", "phonopy, phonon density of states from given force constants (14 atoms): 9 s on 4 vCPUs (Intel Xeon).", "phonopy, phonon dispersion from given force constants (14 atoms): 1 s on 4 vCPUs (Intel Xeon).", "Together these used 5.0 vCPU-hours."]}}